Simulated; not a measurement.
{"formula": "Sc4Rh2PtGa", "space_group": "R-3m", "property": "electric field gradients and quadrupole couplings", "method": {"name": "r²SCAN", "program": "dft", "known_error": "These runs use's own PAW data, which differ from the ground state's."}, "notes": ["The gradients are for atoms at rest. Vzz is the tensor's principal value of largest size. A coupling is the size of eQVzz/h, for the isotope's tabulated quadrupole moment Q (Stone, IAEA, INDC(NDS)-0833, 2021). A site's number counts its element's sites in the structure's order.", "Spin–orbit coupling is left out, which can move the gradients at and beside Pt. In our tests it moved some heavy elements' by next to nothing, and Bi's in Bi₂Se₃ by over half.", "We haven't compared a gradient at Pt with measurement, so the known error doesn't cover it."], "caution": "Some of these results are doubtful; see the notes after them.", "structure": {"cell": {"a": 4.606, "c": 22.737}, "sites": [["Sc", "6c", 0, 0, 0.1231], ["Sc", "6c", 0, 0, 0.3737], ["Rh", "6c", 0, 0, 0.2499], ["Pt", "3a", 0, 0, 0], ["Ga", "3b", 0, 0, 0.5]], "relaxed_in": "r²SCAN", "starting_structure": "a calculated one from the Alexandria database"}, "values": {"sites": {"Sc1": {"Vzz_1e21_V_per_m2": -1.16, "asymmetry": 0.0, "isotope": "45Sc", "quadrupole_coupling_size_MHz": 6.15, "highest_NQR_line_MHz": 1.32}, "Sc2": {"Vzz_1e21_V_per_m2": 1.24, "asymmetry": 0.0, "isotope": "45Sc", "quadrupole_coupling_size_MHz": 6.62, "highest_NQR_line_MHz": 1.42}, "Rh": {"Vzz_1e21_V_per_m2": -0.73, "asymmetry": 0.0}, "Pt": {"Vzz_1e21_V_per_m2": -0.55, "asymmetry": 0.0, "Vzz_axis": "along c (towards a neighbouring Sc)"}, "Ga": {"Vzz_1e21_V_per_m2": 0.41, "asymmetry": 0.0, "isotope": "69Ga", "quadrupole_coupling_size_MHz": 1.71, "highest_NQR_line_MHz": 0.853}}}, "ground_state": {"method": "r²SCAN", "program": "dft", "energy_above_hull_meV_per_atom": 54, "magnetic_order": "none"}, "notes_on_the_results": {"notes": ["At Pt, a coarser mesh of k-points changes the gradient by 11%.", "By Löwdin's projections in the DFT code, Pt's d orbitals hold 8.98 electrons, and dxy + dx²−y² − (dxz + dyz)/2 − dz² is +0.01, with z along the axis of Vzz. These counts move charge from anions to cations, so they compare only between sites with like neighbours, and to about 0.03 electron. A positive imbalance makes Vzz more positive, but uneven p orbitals, which aren't counted, often outweigh it.", "The gradient at Pt is what is left of large parts that cancel.", "At Sc1, Sc2, Rh and Ga, a coarser mesh of k-points may change the gradient by up to a quarter, or by 0.04 × 10²¹ V/m² where it is small."]}, "run_times": {"this_property": ["r²SCAN single point with electric field gradients (8 atoms, 2,916 k-points): 69 s on 4 vCPUs (Intel Xeon).", "r²SCAN single point with electric field gradients on a coarser k-mesh as a check (8 atoms, 1,372 k-points): 51 s on 4 vCPUs (Intel Xeon).", "r²SCAN single point (8 atoms, 784 k-points): 17 s on 4 vCPUs (AMD EPYC).", "Together these used 9.1 vCPU-minutes."]}}